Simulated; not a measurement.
{"conductor": "ScAl (CsCl type)", "fault": "antiphase boundary on (2 3 1), with the vector 1/2[1 -1 1]", "series": ["Planar faults in ScAl (CsCl type)", "The antiphase boundary on (2 3 1), with the vector 1/2[1 -1 1], in CsCl type conductors"], "method_of_the_energies": "Plane-wave PAW DFT in our DFT code, at 0 K, without vibrations or spin–orbit coupling. The periodic cell has 76 atoms, and two faults about 17 Å apart, which an inversion makes alike. r²SCAN relaxed its atoms (to 0.015 eV/Å, on a coarser mesh, and without the program's test for saddles) and its third vector. The energies are single points on a mesh of 284 k-points in the whole zone, in 2 layers along the normal, with a Gaussian smearing of 0.15 eV extrapolated to none, and with the search for lower electronic states on. Those in PBEsol and RPBE are on r²SCAN's structures, scaled evenly to each method's own bulk volume. The plane waves fade out smoothly around 450 eV in r²SCAN, 450 eV in PBEsol and 450 eV in RPBE. The fault's energy is the excess over the perfect crystal, on the same k-points in the plane, so that much of their error cancels.", "method_of_the_resistance": "Landauer transmission at zero bias between two semi-infinite perfect crystals, from plane-wave PAW DFT in our DFT code, in r²SCAN, PBEsol and LAK (the meta-GGA of Lebeda, Aschebrock and Kümmel), all on one structure. The junction's potential comes from a slab of 108 atoms, with about 15 Å or more of each crystal, k-points that span 38 Å or more, a Gaussian smearing of 0.1 eV and no search for lower electronic states. The program then solved that slab again with Fermi–Dirac occupations at 300 K, on k-points that it chose for an error of 2% in the resistance (220 inequivalent ones in r²SCAN, where the table of runs counts the first run's). Each crystal's potential comes from a bulk run of its own. The plane waves fade out smoothly around 330 eV in r²SCAN, 300 eV in PBEsol and 570 eV in LAK. The conductance per area, G, is averaged over the electrons' energies at 300 K, with the atoms at rest, and is summed over 572 inequivalent k-points in r²SCAN, which the program refined. With G₁ and G₂ the perfect crystals' ballistic conductances, the specific resistance is 1/G − (1/G₁ + 1/G₂)/2, a formula that takes the arriving electrons' directions to be randomised. 1 fΩ m² is 10⁻¹⁵ Ω m². The junction is one fault of the periodic cell, cut midway to the next on each side, and not relaxed again.", "structure_found_by": "The crystal above a plane was moved by the vector. r²SCAN relaxed that from a shaken start, in its smallest repeat. So it's the sharp fault, with no search for a wider or rebuilt one.", "tests": "For four faults in Cu, Ru and NiAl, a cell about 1.5 times as long, on finer meshes, changed the energy by under 1% and the resistance by under 3%. On 15 ordered grain boundaries in 11 conductors, 25 Å of each crystal in the slab changed the resistance by at most 0.5%. As a second code, SIESTA with TBtrans repeated 21 of our smaller general boundaries and faults in PBEsol, on the same structures and by the same formula. Of those, 9 had guests, and all were drawn at random. Our DFT code's whole resistance differed from SIESTA's by a median 0.9%, and by at most 19%.", "lab_check": "We found no usable measurement of the resistance of a boundary or fault in such a compound. On elemental metals' clean boundaries this method missed its lab check, as in earlier studies, since real polycrystals resisted up to several times as much. These energies haven't been compared with measurements.", "geometry": {"r²SCAN_lattice_constants_A": [3.37, 3.37, 3.37], "further_slide_as_it_relaxed_A": 0.0}, "energy_J_m2": {"r²SCAN": 0.391, "PBEsol": 0.423, "RPBE": 0.32}, "resistance": {"r²SCAN": {"specific_resistance_fOhm_m2": 3.11, "conductance_per_fOhm_m2": 0.1748, "perfect_crystal's_ballistic_conductance_per_fOhm_m2": 0.382, "percent_of_channels_reflected": 54.3, "program's_estimate_of_the_k_sum's_error_in_the_conductance_percent": 1.2}, "PBEsol": {"specific_resistance_fOhm_m2": 3.14, "conductance_per_fOhm_m2": 0.1735, "perfect_crystal's_ballistic_conductance_per_fOhm_m2": 0.382, "percent_of_channels_reflected": 54.6, "program's_estimate_of_the_k_sum's_error_in_the_conductance_percent": 1.2}, "LAK": {"specific_resistance_fOhm_m2": 3.19, "conductance_per_fOhm_m2": 0.1704, "perfect_crystal's_ballistic_conductance_per_fOhm_m2": 0.374, "percent_of_channels_reflected": 54.4, "program's_estimate_of_the_k_sum's_error_in_the_conductance_percent": 1.1}}, "its_range_across_methods_as_percent_of_their_mean": 2.8, "resistivity_that_one_such_fault_across_a_line_every_10_nm_would_add_uOhm_cm": {"r²SCAN": 31.1, "PBEsol": 31.4, "LAK": 31.9}, "copper_by_the_same_methods": {"of": "the mean of six asymmetric high-angle grain boundaries", "specific_resistance_fOhm_m2": {"r²SCAN": 0.185, "PBEsol": 0.184, "LAK": 0.19}, "this_one's_over_that": {"r²SCAN": 17, "PBEsol": 17, "LAK": 17}}, "the_fault": {"about": "In r²SCAN, against the perfect crystal with as many atoms. An atom is disturbed if its dozen or so nearest neighbours lie, as a root mean square, over 0.29 Å from their places on either side, where one of the wrong element counts as missing.", "repeat's_area_A2": 42.5, "excess_volume_A3_per_A2": 0.28, "disturbed_atoms_per_nm2": 28.2, "thickness_of_their_layer_A": 4.7, "change_in_pairs_within_3.14_A_per_nm2": {"Al–Al": 14.1, "Al–Sc": -32.9, "Sc–Sc": 2.4}, "shortest_distances_A": {"Al–Al": {"here": 2.66, "in_the_bulk": 3.37}, "Al–Sc": {"here": 2.86, "in_the_bulk": 2.92}, "Sc–Sc": {"here": 3.13, "in_the_bulk": 3.37}}, "roomiest_hole's_distance_to_its_atoms_A": {"here": 2.03, "in_the_bulk": 1.88}}, "structure": {"repeat_in_the_plane_A": [[5.8376, 0.0, 0.0], [-1.9459, 7.2808, 0.0]], "lower_crystal": {"fills_the_heights_below_A": -0.45, "vectors_A": [[5.8376, 0.0, 0.0], [-1.9459, 7.2808, 0.0], [-1.9459, 2.6003, 0.9008]], "atoms_A": [["Sc", 0.0, 0.0, 0.0], ["Al", 0.973, -0.52, -2.702]]}, "atoms_between_A": [["Sc", 0.0, 0.0, 0.0], ["Al", 2.919, 0.0, 0.0], ["Sc", 3.909, 2.6, 0.883], ["Al", 0.993, 2.583, 0.901], ["Sc", 1.934, 5.194, 1.799], ["Al", -1.008, 5.22, 1.83], ["Sc", 1.986, 0.5, 2.692], ["Al", 4.891, 0.503, 2.709], ["Sc", -0.044, 3.121, 3.565], ["Al", 2.886, 3.118, 3.604], ["Al", 0.952, 5.664, 4.537], ["Sc", 3.859, 5.746, 4.575], ["Al", 1.008, 1.107, 5.364], ["Sc", 3.924, 1.022, 5.462], ["Al", -0.779, 3.741, 6.334], ["Sc", 2.133, 3.612, 6.369], ["Sc", 0.102, 6.368, 7.257], ["Al", 3.036, 6.085, 7.558], ["Sc", -0.16, 1.573, 8.086], ["Al", 2.733, 1.725, 8.471], ["Al", 4.059, 4.04, 8.918], ["Sc", 1.113, 4.192, 9.303], ["Al", 1.808, 6.961, 9.832], ["Sc", -1.096, 6.677, 10.132], ["Sc", 4.658, 2.153, 11.02], ["Al", 1.733, 2.024, 11.055], ["Sc", 2.866, 4.743, 11.928], ["Al", -0.055, 4.658, 12.026], ["Sc", 2.932, 0.019, 12.814], ["Al", 0.001, 0.101, 12.852], ["Al", 3.907, 2.647, 13.785], ["Sc", 0.999, 2.644, 13.824], ["Al", 1.901, 5.262, 14.681], ["Sc", -1.032, 5.265, 14.697], ["Al", 1.962, 0.546, 15.559], ["Sc", 4.858, 0.571, 15.591], ["Al", -0.038, 3.182, 16.488], ["Sc", 2.883, 3.165, 16.506], ["Sc", 0.954, 5.765, 17.389], ["Al", 3.873, 5.765, 17.389]], "upper_crystal": {"fills_the_heights_above_A": 17.84, "vectors_A": [[5.8376, 0.0, 0.0], [-1.9459, 7.2808, 0.0], [-1.9459, 2.6003, 0.9008]], "atoms_A": [["Sc", 2.9, -1.515, 17.389], ["Al", 3.873, -2.036, 14.687]]}}, "run_times": ["r²SCAN relaxation of the bulk, in our DFT code (2 atoms): 14 s on one H100.", "r²SCAN relaxation of the faulted cell, in our DFT code (76 atoms): 231 s on 16 vCPUs (AMD EPYC).", "r²SCAN single points of the grains' perfect crystals, in our DFT code, 2 runs (2 atoms): 14 to 65 s each on 16 vCPUs (AMD EPYC, Intel Xeon 6975P-C).", "r²SCAN single point of the bicrystal, in our DFT code (76 atoms): 811 s on 32 vCPUs (AMD EPYC).", "PBEsol relaxation of the bulk, in our DFT code (2 atoms): 8 s on 16 vCPUs (AMD EPYC 9755).", "PBEsol single point of the bicrystal, in our DFT code (76 atoms): 215 s on 32 vCPUs (AMD EPYC).", "PBEsol single points of the grains' perfect crystals, in our DFT code (2 atoms): 51 s on 16 vCPUs (AMD EPYC).", "RPBE relaxation of the bulk, in our DFT code (2 atoms): 6 s on 16 vCPUs (AMD EPYC).", "RPBE single point of the bicrystal, in our DFT code (76 atoms): 318 s on 32 vCPUs (AMD EPYC).", "RPBE single points of the grains' perfect crystals, in our DFT code (2 atoms): 154 s on 16 vCPUs (Intel Xeon).", "r²SCAN transmission in our DFT code (108 atoms): 3,538 s on 32 vCPUs (Intel Xeon).", "PBEsol transmission in our DFT code (108 atoms): 2,633 s on 32 vCPUs (Intel Xeon).", "LAK transmission in our DFT code (108 atoms): 6,601 s on 32 vCPUs (AMD EPYC)."]}